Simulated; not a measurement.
{"formula": "Sr3Au4Zn4", "space_group": "Immm", "property": "orbital make-up of the electronic states", "method": {"name": "r²SCAN, with Löwdin's projections of the states", "program": "our DFT code", "known_error": "In our tests on 61 crystals, our DFT code and VASP agreed within 0.05 eV on a centre and 1 point on a share nine times in ten, but another choice of orbitals often changes a share by 10 to 60% of itself, and typically moves a centre by 0.1 eV, or by 0.3 for an early metal's d and 0.7 for a metal's p."}, "notes": ["Our DFT code projects the states on free atoms' orbitals, made orthogonal by Löwdin's method, and our own script averages over energy, so counts and shares are approximate.", "A shell's centre is the mean energy of the middle 80% of its filled states, over all its element's atoms, and its marks are the means around their 10% and 90% points. Its count includes its share of the bonds, so a formally empty shell has one too.", "In our tests against measurement (in arXiv:1505.05245 and arXiv:2007.11150), r²SCAN put the d states of Zn and Cd 1.6 to 3.2 eV too high.", "Energies are from the Fermi level, and states are counted down to −12 eV, or −17 for Zn 3d. A shell may have gaps between its marks, so its centre is a mean and needn't be a level. Weight in a distant band can pull a mark far out, and the centre too.", "Densities of states are of both spins, and are converged to about 5%, except beside narrow peaks and in dips. Those at the Fermi level are averaged over about 0.1 eV, so beside a steep edge they take in its tail.", "The empty d shell of Sr is projected on for the shares, and not for the counts.", "The d shell of Sr is wide enough to take in part of the neighbours' states, so its weight at the Fermi level can be too high.", "These states are calculated without spin–orbit coupling, which would split Au 5d."], "caution": "Some of these results are doubtful; see the notes after them.", "structure": {"cell": {"a": 4.263, "b": 4.475, "c": 26.964}, "sites": [["Sr", "2a", 0, 0, 0], ["Sr", "4j", 0.5, 0, 0.3515], ["Au", "4i", 0, 0, 0.4476], ["Au", "4j", 0.5, 0, 0.1952], ["Zn", "4i", 0, 0, 0.2511], ["Zn", "4j", 0.5, 0, 0.0994]], "relaxed_in": "r²SCAN", "starting_structure": "a calculated one from the Open Quantum Materials Database"}, "values": {"filled_shells": {"Au 5d": {"electrons_per_atom": 9.8, "centre_eV": -4.82, "lower_mark_eV": -6.1, "upper_mark_eV": -4.0}, "Zn 3d": {"electrons_per_atom": 10.0, "centre_eV": -7.53, "lower_mark_eV": -7.7, "upper_mark_eV": -6.9}}, "states_at_the_fermi_level_per_eV_per_atom": 0.49, "mean_states_per_eV_per_atom_in_ranges_from_the_fermi_level": {"−1.5 to 0 eV": 0.32, "−0.3 to 0 eV": 0.47, "0 to 0.3 eV": 0.49, "0 to 1.5 eV": 0.52}, "shares_at_the_fermi_level_percent": {"Sr 4d": 34, "Au 5d": 4, "the rest": 61}, "states_at_the_fermi_level_per_eV_per_atom_of_its_element": {"Sr 4d": 0.61, "Au 5d": 0.054, "Zn 3d": 0.006}}, "ground_state": {"method": "r²SCAN", "program": "our DFT code", "energy_above_hull_meV_per_atom": 0, "magnetic_order": "none"}, "notes_on_the_results": {"notes": ["Within 1.5 eV of the Fermi level the density of states, per eV and atom and averaged over about 0.1 eV, is highest (0.55) at +0.60 eV. Within 1.5 eV of the Fermi level it is lowest (0.21) at −1.20 eV.", "The rest of the states lies in shells that aren't named, such as most elements' outer s, or in no orbital, as between the atoms. At the Fermi level it is so large that the named shells are a poor description. Most metals' empty p shells aren't projected on, so their neighbours' counts and shares take in part of that weight."]}, "run_times": {"this_property": ["Our DFT code, r²SCAN single point with density of states, 2 runs (11 atoms, 9×9×9 k-mesh, 16×16×16 k-mesh for the density of states): 98 s to 1.7 min each on 16 vCPUs (AMD EPYC).", "Of these, the runs added for the analysis of the shells (methods run: r²SCAN) used 27 vCPU-minutes.", "Of these, the runs added for the analysis of the Fermi level (methods run: r²SCAN) used 26 vCPU-minutes.", "A calculation may also rest on runs that weren't added for it."]}}